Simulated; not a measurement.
{"formula": "Y3N2S", "space_group": "P-3m1", "property": "electric field gradients and quadrupole couplings", "method": {"name": "r²SCAN", "program": "dft", "known_error": "In our tests on 74 crystals, 83 quadrupole couplings of various elements lay typically 10% from the measured ones, and within 25% four times in five, though small ones can be far off."}, "notes": ["The gradients are for atoms at rest. Vzz is the tensor's principal value of largest size. A coupling is the size of eQVzz/h, for the isotope's tabulated quadrupole moment Q (Stone, IAEA, INDC(NDS)-0833, 2021). A site's number counts its element's sites in the structure's order."], "caution": "Some of these results are doubtful; see the notes after them.", "structure": {"cell": {"a": 3.566, "c": 9.085}, "sites": [["Y", "1a", 0, 0, 0], ["Y", "2d", "1/3", "2/3", 0.2949], ["N", "2d", "1/3", "2/3", 0.8402], ["S", "1b", 0, 0, 0.5]], "relaxed_in": "r²SCAN", "starting_structure": "a calculated one from the Open Quantum Materials Database"}, "values": {"sites": {"Y1": {"Vzz_1e21_V_per_m2": 0.71, "asymmetry": 0.0}, "Y2": {"Vzz_1e21_V_per_m2": 1.13, "asymmetry": 0.0}, "N": {"Vzz_1e21_V_per_m2": 0.32, "asymmetry": 0.0, "Vzz_axis": "along c", "isotope": "14N", "quadrupole_coupling_size_MHz": 0.157, "highest_NQR_line_MHz": 0.118}, "S": {"Vzz_1e21_V_per_m2": 2.24, "asymmetry": 0.0, "isotope": "33S", "quadrupole_coupling_size_MHz": 3.75, "highest_NQR_line_MHz": 1.88}}}, "ground_state": {"method": "r²SCAN", "program": "dft", "energy_above_hull_meV_per_atom": 0, "magnetic_order": "none"}, "notes_on_the_results": {"notes": ["By Löwdin's projections, N's p orbital along the axis of Vzz holds 1.41 electrons, and the two across it 1.42 each on average. These counts move charge from anions to cations, so they compare only between sites with like neighbours, and to about 0.03 electron. In our tests an imbalance of under 0.2 electron followed the gradient poorly.", "At Y1, Y2 and S, a coarser mesh of k-points may change the gradient by up to a quarter, or by 0.04 × 10²¹ V/m² where it is small."]}, "run_times": {"this_property": ["r²SCAN single point with electric field gradients (6 atoms, 4,563 k-points): 8 s on 16 vCPUs (AMD EPYC).", "r²SCAN single point with electric field gradients (6 atoms, 1,944 k-points): 14 s on 4 vCPUs (AMD EPYC).", "r²SCAN single point (6 atoms, 1,125 k-points): 10 s on 4 vCPUs (AMD EPYC).", "Together these used 3.7 vCPU-minutes."]}}